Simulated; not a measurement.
{"material": "amorphous SiO₂/largely crystalline HfO₂ with an oxide layer of 75% Eu and 25% Ga", "family": "dipole layers between amorphous silica and largely crystalline hafnia", "design": {"dopant": "Ga", "codopant": "Eu", "share": 75}, "added_cations_1e14_per_cm2": {"Eu": 5.44, "Ga": 1.81}, "method": "Learned potentials made this structure. NEP89 quenched the two films, and PET-MAD relaxed them, and then, with every mass set to 25 u, melted the middle of the stack at 5000 K, held it at 3200 K for 4.5 ps, cooled it to 1400 K in 9 ps and then to 100 K, and relaxed it. r²SCAN in VASP at 420 eV (PAW, Γ point, dipole correction) then relaxed it for up to 12 steps, towards 0.12 eV/Å. Atoms tagged 0 stayed where the potentials put them, and those tagged 2 moved as one body. A threshold shift is the vacuum step of a blank, which is the same stack with a layer of HfO₂, less this stack's. The learned potential is poor for open 4f shells, so it melted Y in place of Eu, and only the DFT relaxation tells the two apart. There Eu is trivalent, with its 4f electrons held in the core, so their levels are left out of the gap. Our DFT code has no PAW file of Eu, Gd or Yb with 4f in the core, so VASP calculated these cells. The undoped ones are our DFT code's.", "check_against_measurements": "This method missed its check: for six elements, differences between mean shifts were 0.32 V off, where 0.25 was allowed and predicting no change gives 0.44. That supports a large change's direction, and not its size. The other quantities are unchecked. No measured shift was compared for Eu. No measured shift was compared for Ga.", "limits": "There is no silicon channel, gate metal or fixed charge, and the layer was put at the interface by hand. The potentials have no explicit long-range electrostatics. PET-MAD's energies favour large dipoles more than r²SCAN's do, so it probably exaggerates differences between layers. The slab's free faces can set its gap. The melt's height is fixed by an assumed volume for each oxide, which the added thickness mostly repeats.", "note": "This is one small glass. Its step scatters from glass to glass by 0.6 to 1.2 V, depending on the layer, so only the mean of many is a prediction. A state's shares are of its weight inside VASP's PAW spheres, and another division would give other shares.", "zero_of_the_shifts": "The blank only adds HfO₂ to HfO₂, which should shift nothing, yet its vacuum step lies 0.26 ± 0.05 V from that of the stack with no layer, for an unknown cause. So the zero of these shifts is unsure by about that much, and those from the blank were mostly more negative than the measured ones.", "threshold_shift_of_all_cells_V": {"mean": -0.338, "standard_error": 0.074, "cells": 128, "mean_from_the_stack_with_no_layer": -0.073}, "r2SCAN": {"vacuum_step_hafnia_less_silica_eV": -0.178, "slab_gap_eV": 3.481, "highest_filled_state_shares": {"O": 0.91, "Si": 0.0, "Hf": 0.06, "Eu": 0.03, "Ga": 0.0}, "lowest_empty_state_shares": {"O": 0.41, "Si": 0.07, "Hf": 0.03, "Eu": 0.18, "Ga": 0.32}, "threshold_shift_V": -0.79, "largest_force_left_eV_per_angstrom": 0.085, "dopants": {"Eu": {"effective_coordination_number": 5.0, "oxygen_bond_angstrom": 2.301, "share_of_its_oxygens_on_Si": 0.4, "share_of_its_oxygens_on_Hf": 0.73}, "Ga": {"effective_coordination_number": 3.47, "oxygen_bond_angstrom": 1.831, "share_of_its_oxygens_on_Si": 0.43, "share_of_its_oxygens_on_Hf": 0.43}}, "Si_O_Si_bridges": 39, "oxygens_on_one_Si": 18, "O_O_bonds": 0}, "structure_from_the_learned_potentials": {"cell_angstrom": [10.5, 10.5, 29.0], "elements": "O O O Si O O Si O O Si Si Si O O Si Si O Si O Si O Si Si Si O O Si O Si O O O Si Si O O Si O O Si O O Si O O O O O O O O O O Si O Si Si O O Si O O O O O O O O Si O O O O Hf Hf O O O O O O O O Hf Hf O O Hf O O O Hf O O O O Hf Hf O O O O Hf O Hf O O O Hf O Hf Hf O O O O O Hf Hf Hf O O O Hf Hf O O Hf O Hf O O O Hf O Hf O O O O Hf O Hf O Eu O O Eu O O Ga O O O Ga Eu Eu O O O Eu O O Eu", "tags": "01101111001111000100001000001101110101111011110100001100111001111000101021211221222121121211111111222211122221221211122112212211122222112112221111111111111111111111", "positions_angstrom": [[9.99, 1.163, 5.295], [6.683, 1.123, 10.858], [8.848, 7.604, 17.484], [6.334, 0.602, 7.085], [9.93, 8.212, 9.295], [5.281, 0.789, 12.994], [10.308, 4.775, 13.895], [9.307, 6.866, 11.282], [8.33, 4.993, 7.788], [7.31, 4.896, 9.052], [0.313, 1.894, 9.213], [4.296, 8.546, 9.798], [7.422, 6.534, 9.554], [0.221, 3.143, 10.192], [10.016, 8.405, 7.676], [2.273, 7.023, 6.905], [2.165, 5.665, 6.007], [3.683, 4.036, 11.886], [5.89, 4.426, 8.371], [10.462, 2.546, 6.084], [2.137, 4.033, 8.077], [7.879, 7.685, 5.862], [0.475, 0.251, 16.262], [8.198, 4.75, 6.171], [9.816, 9.944, 7.175], [5.176, 10.099, 6.533], [4.969, 8.501, 6.755], [7.59, 0.715, 6.067], [5.226, 1.575, 11.581], [2.929, 3.011, 12.905], [8.616, 7.689, 7.3], [5.107, 3.22, 11.646], [0.235, 6.112, 11.248], [8.529, 7.616, 10.064], [2.608, 6.528, 8.43], [7.768, 3.998, 10.273], [9.007, 10.452, 5.85], [1.77, 1.192, 9.16], [3.016, 4.498, 10.452], [6.792, 10.186, 10.029], [5.99, 3.74, 15.391], [3.49, 7.952, 6.311], [4.98, 4.37, 16.428], [2.782, 7.626, 13.834], [9.736, 0.888, 10.094], [3.716, 5.507, 12.631], [8.546, 9.016, 5.098], [0.004, 4.836, 12.232], [6.987, 0.029, 8.45], [0.841, 7.789, 6.954], [8.214, 6.169, 5.328], [1.482, 3.083, 5.724], [5.449, 9.432, 10.497], [3.008, 6.96, 12.358], [6.249, 7.796, 6.017], [5.566, 3.624, 6.972], [2.15, 5.15, 9.235], [3.813, 7.568, 11.046], [3.939, 1.152, 10.692], [2.477, 4.132, 6.492], [10.492, 2.224, 7.667], [1.142, 1.676, 15.77], [3.05, 9.492, 9.41], [1.683, 10.39, 11.446], [1.397, 7.012, 11.932], [5.664, 2.043, 7.285], [4.088, 3.887, 6.344], [4.992, 8.235, 8.344], [2.626, 0.337, 10.217], [6.736, 4.058, 5.924], [0.706, 5.656, 9.795], [9.41, 3.754, 5.741], [3.546, 0.49, 21.888], [6.258, 1.946, 18.649], [2.134, 5.747, 22.373], [5.206, 6.03, 16.58], [2.528, 9.243, 20.179], [8.754, 2.248, 23.852], [8.756, 9.244, 23.854], [10.279, 8.561, 19.548], [1.018, 0.497, 22.088], [6.27, 3.998, 22.088], [0.696, 9.248, 23.9], [3.625, 3.975, 19.638], [10.05, 0.496, 23.48], [7.104, 1.174, 15.48], [2.312, 0.9, 18.081], [2.134, 9.246, 22.373], [10.223, 6.27, 14.571], [8.755, 5.748, 23.855], [7.62, 5.719, 20.316], [8.628, 3.995, 19.696], [3.969, 1.15, 15.573], [4.893, 3.468, 17.797], [9.782, 5.659, 19.012], [7.008, 8.999, 15.668], [1.516, 7.637, 19.128], [3.439, 10.085, 16.984], [8.798, 7.491, 21.895], [3.504, 9.244, 23.846], [8.798, 0.492, 21.897], [0.696, 2.248, 23.901], [6.993, 7.229, 16.708], [4.821, 0.195, 18.381], [9.959, 5.83, 17.024], [6.27, 0.499, 22.087], [3.545, 3.994, 21.89], [1.017, 3.997, 22.085], [4.798, 7.497, 23.474], [7.651, 0.481, 18.048], [7.386, 9.248, 22.38], [2.132, 2.248, 22.372], [7.685, 9.21, 20.306], [5.944, 2.247, 23.901], [9.706, 10.106, 15.442], [7.488, 2.195, 20.249], [4.76, 2.233, 19.994], [4.797, 0.496, 23.473], [10.05, 3.996, 23.479], [5.53, 0.122, 14.817], [10.333, 0.629, 17.693], [1.019, 7.496, 22.087], [6.271, 7.498, 22.089], [0.89, 2.56, 18.132], [4.798, 3.996, 23.474], [5.944, 5.746, 23.902], [4.836, 5.463, 19.728], [2.578, 2.866, 14.855], [2.221, 6.104, 20.134], [7.384, 2.248, 22.379], [3.503, 2.245, 23.843], [3.505, 5.748, 23.844], [0.698, 5.746, 23.899], [10.05, 7.496, 23.479], [2.201, 2.268, 20.253], [8.464, 7.478, 19.608], [3.547, 7.492, 21.888], [1.591, 9.57, 15.992], [8.065, 5.586, 16.179], [8.795, 3.995, 21.897], [7.385, 5.748, 22.381], [5.944, 9.249, 23.901], [3.381, 0.691, 19.827], [6.549, 7.551, 18.582], [3.228, 6.945, 16.02], [7.919, 9.083, 10.467], [9.909, 9.312, 12.655], [0.455, 8.368, 14.164], [4.442, 9.027, 15.592], [3.297, 8.168, 17.959], [10.416, 10.07, 11.17], [9.055, 3.722, 13.842], [3.474, 4.435, 15.727], [2.23, 3.968, 18.209], [8.088, 10.335, 16.379], [9.174, 0.284, 19.673], [9.094, 3.025, 11.489], [10.104, 3.794, 16.99], [1.236, 6.831, 17.143], [10.06, 2.551, 19.595], [8.012, 3.35, 15.841], [7.547, 3.43, 18.063], [1.101, 4.106, 14.543], [4.716, 7.452, 19.858]]}, "structure_after_r2SCAN": {"cell_angstrom": [10.5, 10.5, 29.0], "elements": "O O O Si O O Si O O Si Si Si O O Si Si O Si O Si O Si Si Si O O Si O Si O O O Si Si O O Si O O Si O O Si O O O O O O O O O O Si O Si Si O O Si O O O O O O O O Si O O O O Hf Hf O O O O O O O O Hf Hf O O Hf O O O Hf O O O O Hf Hf O O O O Hf O Hf O O O Hf O Hf Hf O O O O O Hf Hf Hf O O O Hf Hf O O Hf O Hf O O O Hf O Hf O O O O Hf O Hf O Eu O O Eu O O Ga O O O Ga Eu Eu O O O Eu O O Eu", "tags": "01101111001111000100001000001101110101111011110100001100111001111000101021211221222121121211111111222211122221221211122112212211122222112112221111111111111111111111", "positions_angstrom": [[9.99, 1.163, 5.295], [6.754, 1.181, 10.81], [8.873, 7.838, 17.128], [6.334, 0.602, 7.085], [9.934, 8.223, 9.29], [5.131, 0.83, 12.763], [10.418, 4.813, 13.805], [9.325, 6.883, 11.27], [8.33, 4.993, 7.788], [7.31, 4.896, 9.052], [0.347, 1.876, 9.19], [4.327, 8.595, 9.785], [7.424, 6.535, 9.552], [0.275, 3.089, 10.215], [10.016, 8.405, 7.676], [2.273, 7.023, 6.905], [2.165, 5.665, 6.007], [3.75, 4.114, 11.804], [5.89, 4.426, 8.371], [10.462, 2.546, 6.084], [2.137, 4.033, 8.077], [7.879, 7.685, 5.862], [0.55, 0.511, 16.087], [8.198, 4.75, 6.171], [9.816, 9.944, 7.175], [5.176, 10.099, 6.533], [4.969, 8.501, 6.755], [7.59, 0.715, 6.067], [5.249, 1.681, 11.405], [3.02, 3.036, 12.766], [8.616, 7.689, 7.3], [5.178, 3.322, 11.512], [0.249, 6.129, 11.172], [8.529, 7.623, 10.066], [2.608, 6.528, 8.43], [7.79, 3.994, 10.254], [9.007, 10.452, 5.85], [1.804, 1.2, 9.033], [3.019, 4.576, 10.414], [6.827, 10.215, 10.03], [6.038, 3.784, 15.206], [3.49, 7.952, 6.311], [5.058, 4.544, 16.184], [2.782, 7.714, 13.721], [9.8, 0.816, 9.997], [3.795, 5.57, 12.566], [8.546, 9.016, 5.098], [0.053, 4.861, 12.148], [6.987, 0.029, 8.45], [0.841, 7.789, 6.954], [8.214, 6.169, 5.328], [1.482, 3.083, 5.724], [5.457, 9.507, 10.487], [3.039, 6.999, 12.28], [6.249, 7.796, 6.017], [5.566, 3.624, 6.972], [2.116, 5.161, 9.213], [3.876, 7.607, 11.003], [4.032, 1.304, 10.403], [2.477, 4.132, 6.492], [10.492, 2.224, 7.667], [1.192, 1.844, 15.42], [3.084, 9.531, 9.369], [1.805, 10.538, 11.393], [1.466, 7.006, 11.77], [5.664, 2.043, 7.285], [4.088, 3.887, 6.344], [4.992, 8.235, 8.344], [2.706, 0.427, 10.107], [6.736, 4.058, 5.924], [0.638, 5.634, 9.699], [9.41, 3.754, 5.741], [3.425, 0.826, 21.594], [6.152, 2.271, 18.446], [2.012, 6.082, 22.078], [5.325, 6.185, 16.285], [2.39, 9.602, 19.898], [8.633, 2.584, 23.558], [8.635, 9.58, 23.559], [10.195, 8.835, 19.245], [0.897, 0.833, 21.793], [6.148, 4.334, 21.794], [0.575, 9.583, 23.605], [3.557, 4.369, 19.378], [9.929, 0.832, 23.186], [7.196, 1.256, 14.903], [2.398, 1.252, 17.754], [2.013, 9.582, 22.079], [10.274, 6.306, 14.476], [8.634, 6.084, 23.561], [7.5, 6.061, 20.037], [8.545, 4.327, 19.464], [4.093, 1.295, 15.406], [4.869, 3.738, 17.6], [9.665, 5.931, 18.769], [7.052, 9.149, 15.297], [1.464, 7.926, 18.907], [3.502, 10.283, 16.803], [8.676, 7.827, 21.601], [3.383, 9.58, 23.552], [8.677, 0.828, 21.602], [0.574, 2.583, 23.606], [7.047, 7.39, 16.357], [4.81, 0.37, 18.295], [9.944, 6.028, 16.781], [6.149, 0.835, 21.793], [3.423, 4.33, 21.595], [0.895, 4.332, 21.79], [4.676, 7.832, 23.18], [7.602, 0.941, 17.572], [7.265, 9.584, 22.086], [2.011, 2.584, 22.078], [7.532, 9.486, 19.985], [5.822, 2.583, 23.607], [9.788, 10.309, 15.292], [7.393, 2.474, 19.989], [4.646, 2.573, 19.756], [4.676, 0.832, 23.179], [9.929, 4.332, 23.184], [5.552, 0.206, 14.546], [10.408, 0.972, 17.494], [0.898, 7.832, 21.792], [6.15, 7.834, 21.795], [0.915, 2.853, 18.026], [4.676, 4.332, 23.179], [5.823, 6.082, 23.607], [4.669, 5.912, 19.34], [2.705, 2.975, 14.707], [2.039, 6.34, 19.901], [7.263, 2.584, 22.085], [3.381, 2.581, 23.549], [3.383, 6.084, 23.55], [0.576, 6.081, 23.605], [9.928, 7.832, 23.184], [2.063, 2.585, 19.935], [8.409, 7.762, 19.294], [3.425, 7.828, 21.594], [1.653, 9.802, 15.906], [8.093, 5.727, 15.929], [8.674, 4.331, 21.602], [7.264, 6.083, 22.087], [5.823, 9.585, 23.606], [3.31, 1.024, 19.566], [6.593, 7.819, 18.195], [3.252, 7.049, 15.901], [7.911, 9.081, 10.462], [9.992, 9.333, 12.567], [0.478, 8.463, 14.206], [4.484, 9.171, 15.452], [3.291, 8.4, 17.792], [10.558, 10.074, 11.103], [9.194, 3.734, 13.782], [3.56, 4.605, 15.504], [2.213, 4.31, 17.928], [8.086, 10.524, 16.016], [9.075, 0.608, 19.384], [9.091, 2.959, 11.529], [10.145, 4.012, 16.805], [1.171, 7.122, 16.941], [9.962, 2.888, 19.364], [8.088, 3.354, 15.736], [7.442, 3.767, 17.886], [1.285, 4.265, 14.377], [4.819, 7.962, 19.584]]}, "run_times": ["melt and quench of 2 cells with the learned potential PET-MAD, 64 runs (164 atoms): 2,820 to 4,438 s each on 4 vCPUs (AMD EPYC, Intel Xeon).", "r²SCAN relaxation in VASP, 128 runs (164 atoms): 998 to 4,667 s each on 16 vCPUs (AMD EPYC, Intel Xeon).", "HSE06 single point in VASP, 4 runs (164 atoms): 1,735 to 1,908 s each on 16 vCPUs (AMD EPYC, Intel Xeon)."]}